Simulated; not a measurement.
{"step": "Mo(CH3NCH2)(N(CH3)2)* → Mo(N(CH3)2)* + CH3NCH2*", "face": "Mo(321)", "about": "Part of a network of reactions for the thermal atomic layer deposition of Mo on itself. The slab was cut from the crystal at rev-vdW-DF2's lattice (a = 3.149 Å), and is 8.2 Å thick, with its lowest 45% of atoms held. It has narrow (110) terraces, between close-packed steps. In rev-vdW-DF2's tests of this slab with Cl, CO and an adatom, a finer k-mesh than the energies' moved an energy of adsorption by up to 0.02 eV (0.9%), a wider cell (where the site was the same) by 0.010 eV (0.5%), and more held layers by 0.007 eV (0.4%), where the percentages are of those energies' mean size.", "method": "Plane-wave PAW DFT in our DFT code. rev-vdW-DF2 made the structures and vibrations, from starts that learned potentials proposed, and r²SCAN+rVV10, optB88-vdW and RPBE are single points on those structures. optB88-vdW is close kin to rev-vdW-DF2, so their agreement shows little, and RPBE has no dispersion, so it binds large fragments too weakly. A star marks what is adsorbed. Each fragment is alone in its cell on a clean face, where a film that grows is crowded and rough. Energies are electronic, with no zero-point energy unless they say so. The slab is Mo66, with its lowest 30 atoms held, in a cell of 1.11 nm² by 25 Å, with a dipole correction. Its k-mesh is 2×2 shifted for structures and 3×3 for energies, which are extrapolated from a Gaussian smearing of 0.2 eV. Each energy had a search for lower electronic states. rev-vdW-DF2's also tested for a magnet, and the other methods have spin only where it found one. Wavenumbers are with the slab held still, so by the reduced mass the stretch of a bond to one of its atoms is too low, by up to about half where that atom is much the lighter. Reactants and products are each at their lowest found, and apart, from runs that aren't among those timed here. Atoms count as bonded within 1.22 times the sum of their covalent radii plus 0.1 Å, and hollows of different stacking aren't told apart.", "search": "The learned potential PET-MAD began 18 scans and 40 guesses with the bonds half made, and refined the lowest, which it also tried at 24 other places. Another learned potential climbed from 32 copies of the lowest tops. DFT tried 4 of the lowest paths, and a lower one may exist. Moves between sites and conformers are taken to be faster than the step. One calculator jumped between all these structures, which is the likely cause of any warning on its trajectory's energy.", "known_errors": ["Against 15 barriers of small molecules on Ru, Rh, Ir and NiAl, derived from measurements (three are those of functionals that match molecular beams, one of them RPBE), the mean absolute error was 0.41 eV (46% of the mean size) in rev-vdW-DF2, 0.50 (55%) in r²SCAN+rVV10, 0.35 (39%) in optB88-vdW and 0.16 (18%) in RPBE. On average rev-vdW-DF2 put the 7 from the gas 0.56 eV (77%) too low, the 5 splittings on the surface 0.29 eV (31%) too low and the 3 recombinations 0.28 eV (22%) too high. In rev-vdW-DF2, 29 differences between them of over 0.2 eV (0.87 on average) were 58% off, and 86% had the right sign. So rev-vdW-DF2 missed our pass mark (0.2 eV and 25%, with differences under 50% off and 85% right in sign). RPBE met it. Trends between faces are barely tested. No measured case had a halogen, a precursor or a large ligand, or was on Mo or a silicide.", "In all 26 whole reactions that were checked against tabulated enthalpies (of metal halides, carbonyls and RuO₄), all four methods put the way from the gaseous precursor to the film too far uphill, by a mean 1.6 to 1.9 eV a molecule (47% to 57% of the mean size). Their spread doesn't show this error, and how it's shared among the steps is unknown.", "A random 162 steps were searched again on PET-MAD alone, about three times as hard and from another seed. In rev-vdW-DF2 its top was over 0.1 eV lower (about 14% of a typical barrier) in 24, and that much higher in 11. Only 10 of the lower ones were converged saddles that lead to the products, and those were at most 0.5 eV lower.", "As a test of the program alone, VASP made r²SCAN+rVV10 single points on the same structures for 1099 steps of smaller fragments without spin. Its barriers differed from our DFT code's by a mean 0.004 eV (0.6% of their mean size), and by at most 0.03."], "outcome": "The top is a saddle that was converged on DFT's forces, with a negative curvature along its mode. DFT relaxations from its two sides gave the structures before and after it. Those could stop at 0.05 eV/Å, so either may be a shelf and no true minimum.", "top_above_the_reactants_eV": {"rev-vdW-DF2": 0.78, "r²SCAN+rVV10": 0.81, "optB88-vdW": 0.79, "RPBE": 0.67, "range": "0.14 eV, 18% of their mean size (0.03 eV without RPBE)"}, "reaction_energy_eV": {"rev-vdW-DF2": 0.14, "r²SCAN+rVV10": 0.08, "optB88-vdW": 0.2, "RPBE": -0.06, "range": "0.26 eV, 217% of their mean size (0.12 eV without RPBE)", "signs": "differ, but only by RPBE's"}, "rates": {"about": "By transition-state theory, at kT/h over the highest in free energy of the top and the two sides, with no tunnelling, diffusion or count of equivalent paths. Where two fragments meet, a constant is per site, and is to be multiplied by both coverages. The adsorbate's atoms vibrate harmonically on a rigid slab, with imaginary modes and those under 50 cm⁻¹ raised to that, which understates the entropy of what is loosely bound.", "°C": [200, 300, 400], "forward": {"rev-vdW-DF2_zero_point_change_to_the_top_eV": -0.06, "rev-vdW-DF2_prefactor_over_the_top_at_300_°C_per_s": "1.5e+13", "log10_rate_constant_per_s": {"rev-vdW-DF2": [5.4, 6.8, 7.8], "r²SCAN+rVV10": [5.1, 6.6, 7.6], "optB88-vdW": [5.3, 6.7, 7.7], "RPBE": [6.6, 7.8, 8.6], "range": [1.5, 1.2, 1.0], "range_without_RPBE": [0.3, 0.2, 0.2]}}, "backward": {"rev-vdW-DF2_zero_point_change_to_the_top_eV": -0.03, "rev-vdW-DF2_prefactor_over_the_top_at_300_°C_per_s": "5.2e+12", "log10_rate_constant_per_s": {"rev-vdW-DF2": [6.1, 7.3, 8.1], "r²SCAN+rVV10": [5.2, 6.5, 7.5], "optB88-vdW": [6.6, 7.7, 8.5], "RPBE": [5.3, 6.6, 7.5], "range": [1.4, 1.2, 1.0], "range_without_RPBE": [1.4, 1.2, 1.0]}}}, "in_rev-vdW-DF2": {"apart": {"Mo(CH3NCH2)(N(CH3)2)*": "Mo to 6 Mo; C to 1 Mo; N to 2 Mo; N to 1 Mo", "Mo(N(CH3)2)*": "Mo to 6 Mo; N to 1 Mo", "CH3NCH2*": "C to 3 Mo; H to 1 Mo; N to 2 Mo"}, "along_the_path": {"before": {"eV_against_the_top_on_the_structures_mesh": -0.74, "parting_Mo1–N5_Å": 2.1, "bonded": "Mo to 6 Mo; C to 3 Mo; H to 1 Mo; N to 1 Mo (×2)"}, "top": {"eV_against_the_top_on_the_structures_mesh": 0.0, "parting_Mo1–N5_Å": 2.82, "bonded": "Mo to 6 Mo; C to 2 Mo; H to 1 Mo; N to 1 Mo (×2)"}, "after": {"eV_against_the_top_on_the_structures_mesh": -0.33, "parting_Mo1–N5_Å": 3.55, "bonded": "Mo to 6 Mo; C to 2 Mo; H to 1 Mo; N to 2 Mo; N to 1 Mo"}}, "at_the_top": {"bonds_to_the_slab_Å": {"Mo1–Mo(s)": [2.43, 2.54, 2.7, 2.87, 2.97, 3.13], "C2–Mo(s)": [2.3, 2.38], "H4–Mo(s)": [2.09], "N5–Mo(s)": [2.13], "N14–Mo(s)": [2.19]}, "own_bonds_Å": {"C2–H4": 1.15, "C2–N5": 1.44, "N5–C6": 1.47, "Mo1–N14": 2.2, "C10–N14": 1.47, "N14–C15": 1.47}, "bader_charge_e": -1.05, "bader_charges_e": {"Mo1": 0.34, "C2": -0.06, "N5": -1.07, "C6": 0.3, "C10": 0.29, "N14": -1.11, "C15": 0.31}, "work_function_eV": {"clean": 4.45, "with_it": 3.69}, "d_band_centre_of_the_bonded_atoms_when_clean_eV": -0.18, "largest_move_of_a_slab_atom_Å": 0.2, "wavenumbers_cm-1": "194i 49 86 95 112 124 146 160 179 199 217 223 237 238 267 274 374 376 474 515 562 874 893 995 1008 1059 1064 1085 1101 1109 1128 1180 1185 1365 1372 1382 1395 1398 1420 1425 1426 1430 1438 2407 2852 2854 2858 2888 2898 2910 2914 2922 2974 2994", "structure_Å": "Mo1 0.00 0.00 0.72; C2 1.41 3.32 1.78; H3 1.41 3.92 2.72; H4 2.23 2.53 1.94; N5 0.15 2.71 1.46; C6 -0.92 2.93 2.44; H7 -1.10 4.01 2.61; H8 -0.66 2.46 3.41; H9 -1.85 2.49 2.06; C10 0.75 -2.23 2.79; H11 1.06 -1.59 3.65; H12 0.52 -3.24 3.19; H13 1.60 -2.30 2.10; N14 -0.42 -1.65 2.11; C15 -1.51 -1.49 3.08; H16 -2.39 -1.03 2.60; H17 -1.20 -0.83 3.91; H18 -1.82 -2.46 3.50; Mo(s) 1.06 -1.79 -1.41; Mo(s) -0.95 0.11 -1.52; Mo(s) -0.01 2.52 -0.66; Mo(s) 2.02 0.61 -0.71; Mo(s) -0.87 -2.49 0.14; Mo(s) -2.97 -0.67 -0.02; Mo(s) 0.99 4.84 0.11; Mo(s) 3.00 2.98 0.04"}}, "run_times": ["a search for a fragment's poses with the learned potential PET-MAD (84 atoms): 786 s on 16 vCPUs (Intel Xeon).", "a search for a step's saddles with the learned potential PET-MAD (84 atoms): 720 s on 16 vCPUs (AMD EPYC).", "rev-vdW-DF2 search for a saddle and its ends in our DFT code, with the learned potential PET-MAD choosing the steps, 2 runs (84 atoms): 560 to 701 s each on 16 vCPUs (AMD EPYC, Intel Xeon).", "rev-vdW-DF2 relaxation of a slab in our DFT code (66 atoms): 29 s on 16 vCPUs (AMD EPYC).", "rev-vdW-DF2 single point on a slab in our DFT code, with a search for lower electronic states, 3 runs (66 to 84 atoms): 16 to 404 s each on 16 vCPUs (AMD EPYC).", "r²SCAN+rVV10 single point on a slab in our DFT code, with a search for lower electronic states, 2 runs (66 to 84 atoms): 117 to 183 s each on 16 vCPUs (AMD EPYC).", "optB88-vdW single point on a slab in our DFT code, with a search for lower electronic states, 2 runs (66 to 84 atoms): 36 to 95 s each on 16 vCPUs (AMD EPYC, Intel Xeon).", "RPBE single point on a slab in our DFT code, with a search for lower electronic states, 2 runs (66 to 84 atoms): 34 to 69 s each on 16 vCPUs (AMD EPYC, Intel Xeon).", "searches for saddles and their ends with a learned potential, and not DFT (84 atoms): 23 s on one shared H100.", "rev-vdW-DF2 force constants of an adsorbate by finite differences in our DFT code, 3 runs (84 atoms): 672 to 2,300 s each on 16 vCPUs (AMD EPYC, Intel Xeon)."]}